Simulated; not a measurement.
{"material": "amorphous SiO₂/largely crystalline HfO₂ with an oxide layer of 75% Zr and 25% Pr", "family": "dipole layers between amorphous silica and largely crystalline hafnia", "design": {"dopant": "Pr", "codopant": "Zr", "share": 75}, "added_cations_1e14_per_cm2": {"Pr": 1.81, "Zr": 5.44}, "method": "Learned potentials made this structure. NEP89 quenched the two films, and PET-MAD relaxed them, and then, with every mass set to 25 u, melted the middle of the stack at 5000 K, held it at 3200 K for 4.5 ps, cooled it to 1400 K in 9 ps and then to 100 K, and relaxed it. r²SCAN in our DFT code at 500 eV (PAW, Γ point, dipole correction) then relaxed it for up to 12 steps, towards 0.12 eV/Å. Atoms tagged 0 stayed where the potentials put them, and those tagged 2 moved as one body. The undoped stacks' and crystalline oxides' values were calculated beforehand in our DFT code, with the same PAW files. A threshold shift is the vacuum step of a blank, which is the same stack with a layer of HfO₂, less this stack's. The learned potential is poor for open 4f shells, so it melted La in place of Pr, and only the DFT relaxation tells the two apart. There Pr is trivalent, with its 4f electrons held in the core, so their levels are left out of the gap.", "check_against_measurements": "This method missed its check: for six elements, differences between mean shifts were 0.32 V off, where 0.25 was allowed and predicting no change gives 0.44. That supports a large change's direction, and not its size. The other quantities are unchecked. No measured shift was compared for Pr. No measured shift was compared for Zr.", "limits": "There is no silicon channel, gate metal or fixed charge, and the layer was put at the interface by hand. The potentials have no explicit long-range electrostatics. PET-MAD's energies favour large dipoles more than r²SCAN's do, so it probably exaggerates differences between layers. The slab's free faces can set its gap. The melt's height is fixed by an assumed volume for each oxide, which the added thickness mostly repeats.", "note": "This is one small glass. Its step scatters from glass to glass by 0.6 to 1.2 V, depending on the layer, so only the mean of many is a prediction. A state's shares are as our DFT code divides it among the atoms, and another division would give other shares.", "caution": "Some of these results are doubtful; see the notes after them.", "zero_of_the_shifts": "The blank only adds HfO₂ to HfO₂, which should shift nothing, yet its vacuum step lies 0.26 ± 0.05 V from that of the stack with no layer, for an unknown cause. So the zero of these shifts is unsure by about that much, and those from the blank were mostly more negative than the measured ones.", "threshold_shift_of_all_cells_V": {"mean": -0.261, "standard_error": 0.068, "cells": 128, "mean_from_the_stack_with_no_layer": 0.004}, "r2SCAN": {"vacuum_step_hafnia_less_silica_eV": -0.674, "slab_gap_eV": 4.254, "highest_filled_state_shares": {"O": 0.96, "Si": 0.0, "Hf": 0.04, "Zr": 0.0, "Pr": 0.0}, "lowest_empty_state_shares": {"O": 0.36, "Si": 0.01, "Hf": 0.24, "Zr": 0.39, "Pr": 0.0}, "threshold_shift_V": -1.254, "largest_force_left_eV_per_angstrom": 0.07, "dopants": {"Pr": {"effective_coordination_number": 5.4, "oxygen_bond_angstrom": 2.41, "share_of_its_oxygens_on_Si": 0.33, "share_of_its_oxygens_on_Hf": 0.58}, "Zr": {"effective_coordination_number": 5.02, "oxygen_bond_angstrom": 2.074, "share_of_its_oxygens_on_Si": 0.25, "share_of_its_oxygens_on_Hf": 0.68}}, "Si_O_Si_bridges": 41, "oxygens_on_one_Si": 13, "O_O_bonds": 0}, "structure_from_the_learned_potentials": {"cell_angstrom": [10.5, 10.5, 29.0], "elements": "O O O O Si O O Si Si Si O O Si O O O O Si Si O O O O O Si Si O Si O O O O O Si Si Si O Si Si Si Si O O O O O O Si O O O O O O O O O O Si Si Si O O Si O O Si O O O Si O O O O O Hf O O Hf O O O O Hf O O O O O O O Hf O Hf O Hf O O Hf O O Hf Hf Hf Hf O Hf Hf O O Hf O O Hf O O O O O O Hf Hf O Hf O O O O O Hf Hf Hf O O Hf O Hf O O Hf O O O O O O O Zr O O Zr O O Pr O Zr Zr Pr O Zr O O O O Zr O", "tags": "10110100000110001001000101100101011111111000110110010101111011101001000121111222212212211111221112221112111221121212212121112112121222221221122211111111111111111111111", "positions_angstrom": [[2.373, 7.359, 10.093], [8.428, 9.501, 7.274], [0.712, 1.973, 9.777], [10.051, 6.92, 15.635], [6.46, 1.243, 5.797], [6.383, 6.66, 11.04], [7.334, 5.438, 5.514], [0.918, 10.482, 6.311], [5.293, 10.36, 8.042], [8.407, 6.592, 5.973], [3.147, 2.494, 5.88], [1.968, 4.545, 12.415], [7.278, 8.025, 11.055], [2.041, 4.934, 5.85], [6.105, 4.55, 7.764], [6.341, 0.931, 7.39], [3.832, 9.336, 11.41], [0.314, 2.493, 8.124], [7.405, 8.448, 7.969], [3.197, 1.73, 10.34], [0.814, 1.424, 7.034], [8.409, 8.034, 5.142], [5.873, 8.886, 7.581], [4.584, 5.218, 9.951], [0.693, 5.272, 6.718], [5.117, 9.869, 12.277], [5.266, 0.154, 9.6], [3.574, 0.929, 5.926], [9.287, 2.164, 8.517], [5.358, 2.785, 9.637], [3.861, 0.274, 7.401], [6.502, 9.238, 11.778], [2.281, 0.068, 5.413], [0.442, 9.401, 9.072], [2.899, 7.991, 11.516], [0.46, 4.897, 11.996], [9.163, 1.587, 13.698], [1.019, 6.671, 9.504], [9.475, 1.36, 9.89], [8.927, 2.609, 12.517], [0.69, 5.835, 16.13], [7.872, 6.982, 7.465], [10.147, 10.115, 5.363], [5.003, 0.852, 5.127], [8.712, 7.878, 11.72], [10.485, 7.921, 9.443], [0.218, 3.897, 7.383], [4.796, 1.478, 10.422], [1.466, 0.828, 12.213], [9.927, 5.966, 5.947], [1.153, 6.205, 7.946], [5.151, 1.018, 11.953], [7.592, 0.254, 5.137], [1.745, 8.35, 12.569], [3.555, 4.084, 7.891], [9.686, 10.316, 9.584], [4.713, 6.641, 15.401], [7.561, 2.4, 16.17], [1.848, 0.959, 10.682], [6.264, 4.364, 6.132], [5.012, 5.862, 11.377], [1.689, 10.06, 9.885], [0.468, 5.487, 10.444], [4.898, 4.13, 8.804], [8.582, 1.723, 11.128], [6.743, 2.852, 5.682], [3.355, 4.049, 6.265], [10.176, 3.475, 11.967], [0.94, 9.397, 7.515], [4.732, 4.597, 5.577], [8.635, 9.6, 5.664], [7.497, 8.505, 9.538], [4.641, 9.548, 22.057], [0.083, 4.347, 16.2], [2.035, 5.908, 15.171], [3.594, 1.694, 15.283], [7.601, 2.75, 19.703], [7.41, 0.802, 23.817], [2.112, 9.546, 21.851], [0.87, 2.548, 23.439], [7.409, 7.804, 23.829], [4.293, 0.867, 17.678], [7.409, 4.297, 23.823], [4.966, 4.302, 23.866], [4.322, 9.616, 18.855], [4.966, 7.796, 23.868], [4.645, 2.55, 22.052], [8.798, 4.314, 20.328], [2.215, 9.602, 18.099], [3.486, 4.303, 20.102], [0.897, 4.695, 19.581], [0.478, 0.558, 19.962], [6.115, 2.549, 23.446], [9.888, 9.548, 22.06], [2.431, 0.512, 16.541], [6.581, 7.165, 17.211], [7.994, 9.525, 19.678], [4.968, 0.801, 23.868], [7.361, 6.057, 21.868], [6.113, 9.548, 23.449], [8.393, 0.905, 20.22], [3.345, 8.035, 20.034], [8.485, 7.486, 16.948], [0.864, 6.049, 23.442], [3.958, 2.487, 19.164], [1.462, 9.356, 19.916], [6.171, 9.357, 19.233], [3.527, 7.799, 22.337], [6.109, 6.05, 23.449], [9.971, 9.305, 13.924], [1.98, 2.131, 18.2], [8.774, 7.8, 22.35], [9.369, 2.603, 18.408], [7.359, 9.55, 21.864], [5.641, 5.265, 17.006], [4.644, 6.051, 22.049], [10.222, 4.302, 23.87], [2.385, 9.18, 15.389], [2.163, 7.802, 23.815], [5.827, 2.045, 19.522], [9.89, 6.052, 22.056], [2.512, 6.033, 19.424], [9.831, 6.014, 19.807], [3.47, 0.57, 20.15], [3.53, 4.3, 22.334], [3.941, 6.164, 17.922], [4.602, 3.46, 17.522], [2.116, 2.551, 21.851], [9.179, 5.878, 17.975], [2.163, 4.296, 23.808], [6.687, 4.889, 13.91], [3.532, 0.799, 22.334], [8.778, 4.301, 22.349], [10.223, 0.8, 23.868], [9.892, 2.552, 22.056], [0.868, 9.546, 23.441], [8.73, 7.746, 20.251], [8.78, 0.8, 22.346], [2.163, 0.797, 23.805], [0.832, 7.438, 19.845], [3.095, 7.372, 16.339], [2.114, 6.055, 21.855], [10.221, 7.797, 23.873], [7.365, 2.555, 21.862], [4.963, 9.433, 13.814], [7.178, 6.762, 13.676], [10.196, 5.878, 13.022], [3.918, 6.848, 12.033], [5.874, 8.617, 15.426], [7.747, 3.636, 12.896], [5.125, 4.75, 12.571], [8.658, 3.938, 16.885], [0.799, 0.751, 15.486], [8.854, 9.222, 17.87], [3.174, 4.058, 14.124], [7.541, 5.224, 15.8], [5.425, 1.926, 16.214], [0.558, 2.487, 19.499], [8.808, 0.396, 15.548], [6.299, 0.096, 15.872], [9.096, 7.443, 13.603], [4.464, 8.801, 16.956], [5.378, 3.943, 15.219], [7.048, 4.209, 18.217], [7.939, 8.561, 15.289], [1.258, 9.932, 13.766], [1.467, 6.49, 17.47]]}, "structure_after_r2SCAN": {"cell_angstrom": [10.5, 10.5, 29.0], "elements": "O O O O Si O O Si Si Si O O Si O O O O Si Si O O O O O Si Si O Si O O O O O Si Si Si O Si Si Si Si O O O O O O Si O O O O O O O O O O Si Si Si O O Si O O Si O O O Si O O O O O Hf O O Hf O O O O Hf O O O O O O O Hf O Hf O Hf O O Hf O O Hf Hf Hf Hf O Hf Hf O O Hf O O Hf O O O O O O Hf Hf O Hf O O O O O Hf Hf Hf O O Hf O Hf O O Hf O O O O O O O Zr O O Zr O O Pr O Zr Zr Pr O Zr O O O O Zr O", "tags": "10110100000110001001000101100101011111111000110110010101111011101001000121111222212212211111221112221112111221121212212121112112121222221221122211111111111111111111111", "positions_angstrom": [[2.471, 7.394, 10.053], [8.428, 9.501, 7.274], [0.738, 1.966, 9.753], [10.301, 7.006, 15.555], [6.46, 1.243, 5.797], [6.471, 6.695, 11.044], [7.334, 5.438, 5.514], [0.918, 10.482, 6.311], [5.293, 10.36, 8.042], [8.407, 6.592, 5.973], [3.147, 2.494, 5.88], [2.125, 4.464, 12.398], [7.373, 8.059, 11.057], [2.041, 4.934, 5.85], [6.105, 4.55, 7.764], [6.341, 0.931, 7.39], [3.928, 9.337, 11.381], [0.314, 2.493, 8.124], [7.405, 8.448, 7.969], [3.238, 1.732, 10.289], [0.814, 1.424, 7.034], [8.409, 8.034, 5.142], [5.873, 8.886, 7.581], [4.644, 5.233, 9.951], [0.693, 5.272, 6.718], [5.201, 9.885, 12.255], [5.301, 0.161, 9.594], [3.574, 0.929, 5.926], [9.287, 2.164, 8.517], [5.385, 2.794, 9.626], [3.861, 0.274, 7.401], [6.608, 9.283, 11.778], [2.281, 0.068, 5.413], [0.479, 9.398, 9.082], [2.984, 8.003, 11.495], [0.638, 4.864, 11.978], [9.377, 1.65, 13.698], [1.111, 6.679, 9.504], [9.501, 1.352, 9.882], [9.077, 2.625, 12.504], [0.946, 5.936, 16.053], [7.872, 6.982, 7.465], [10.147, 10.115, 5.363], [5.003, 0.852, 5.127], [8.836, 7.937, 11.668], [10.558, 7.915, 9.474], [0.218, 3.897, 7.383], [4.832, 1.485, 10.407], [1.554, 0.854, 12.192], [9.927, 5.966, 5.947], [1.153, 6.205, 7.946], [5.207, 1.035, 11.933], [7.592, 0.254, 5.137], [1.832, 8.367, 12.545], [3.555, 4.084, 7.891], [9.719, 10.312, 9.57], [4.964, 6.694, 15.33], [7.818, 2.43, 16.197], [1.892, 0.974, 10.655], [6.264, 4.364, 6.132], [5.102, 5.887, 11.363], [1.732, 10.073, 9.869], [0.636, 5.468, 10.435], [4.898, 4.13, 8.804], [8.662, 1.708, 11.155], [6.743, 2.852, 5.682], [3.355, 4.049, 6.265], [10.294, 3.481, 11.886], [0.94, 9.397, 7.515], [4.732, 4.597, 5.577], [8.635, 9.6, 5.664], [7.53, 8.529, 9.529], [5.007, 9.628, 21.964], [0.355, 4.44, 16.111], [2.285, 6.008, 15.089], [3.784, 1.85, 15.24], [7.926, 2.829, 19.611], [7.776, 0.881, 23.724], [2.478, 9.626, 21.758], [1.236, 2.628, 23.346], [7.776, 7.884, 23.735], [4.591, 0.937, 17.589], [7.776, 4.377, 23.73], [5.333, 4.382, 23.772], [4.644, 9.688, 18.764], [5.333, 7.876, 23.775], [5.012, 2.63, 21.959], [9.16, 4.381, 20.235], [2.533, 9.679, 18.032], [3.835, 4.384, 20.032], [1.227, 4.776, 19.493], [0.81, 0.64, 19.892], [6.481, 2.628, 23.352], [10.255, 9.627, 21.967], [2.666, 0.629, 16.501], [6.857, 7.214, 17.157], [8.321, 9.615, 19.593], [5.334, 0.88, 23.775], [7.727, 6.137, 21.774], [6.48, 9.628, 23.356], [8.73, 0.988, 20.121], [3.69, 8.118, 19.953], [8.744, 7.57, 16.88], [1.231, 6.128, 23.348], [4.275, 2.558, 19.109], [1.788, 9.431, 19.845], [6.503, 9.461, 19.147], [3.893, 7.878, 22.243], [6.476, 6.129, 23.356], [10.155, 9.37, 13.899], [2.288, 2.209, 18.131], [9.14, 7.88, 22.257], [9.683, 2.684, 18.313], [7.726, 9.63, 21.77], [5.919, 5.325, 16.966], [5.01, 6.13, 21.956], [10.588, 4.382, 23.777], [2.627, 9.259, 15.352], [2.529, 7.881, 23.722], [6.158, 2.118, 19.404], [10.256, 6.132, 21.962], [2.835, 6.108, 19.372], [10.15, 6.096, 19.703], [3.811, 0.645, 20.069], [3.896, 4.379, 22.24], [4.207, 6.224, 17.844], [4.896, 3.536, 17.473], [2.483, 2.631, 21.758], [9.472, 5.96, 17.884], [2.53, 4.375, 23.715], [6.894, 4.968, 13.848], [3.898, 0.878, 22.241], [9.144, 4.38, 22.255], [10.589, 0.88, 23.775], [10.259, 2.632, 21.963], [1.235, 9.626, 23.348], [9.072, 7.834, 20.149], [9.146, 0.88, 22.252], [2.529, 0.876, 23.712], [1.163, 7.511, 19.786], [3.355, 7.46, 16.274], [2.48, 6.135, 21.762], [10.587, 7.876, 23.779], [7.732, 2.634, 21.769], [5.046, 9.445, 13.785], [7.398, 6.842, 13.629], [10.366, 5.878, 12.976], [3.99, 6.851, 12.016], [6.113, 8.658, 15.328], [7.893, 3.655, 12.864], [5.275, 4.798, 12.567], [8.94, 4.014, 16.799], [0.994, 0.777, 15.496], [9.131, 9.331, 17.758], [3.411, 4.155, 14.149], [7.798, 5.27, 15.711], [5.685, 1.997, 16.134], [0.855, 2.578, 19.427], [9.017, 0.419, 15.539], [6.516, 0.167, 15.702], [9.328, 7.498, 13.525], [4.762, 8.85, 16.888], [5.644, 3.999, 15.167], [7.354, 4.315, 18.157], [8.171, 8.623, 15.235], [1.441, 9.98, 13.764], [1.725, 6.59, 17.385]]}, "notes_on_the_results": {"known_limit": "Where our DFT code holds a lanthanide's 4f shell in the core, it uses pslibrary's PAW files with an added f projector. That projector was set by agreement with VASP, so a repeat in VASP isn't wholly independent. "}, "run_times": ["melt and quench of 2 cells with the learned potential PET-MAD, 64 runs (167 atoms): 2,138 to 7,939 s each on 4 vCPUs (AMD EPYC, Intel Xeon).", "r²SCAN relaxation in our DFT code, 128 runs (167 atoms): 136 to 1,283 s each on 16 vCPUs (AMD EPYC, Intel Xeon).", "HSE06 single point in our DFT code, 4 runs (167 atoms): 531 to 1,352 s each on 16 vCPUs (AMD EPYC, Intel Xeon)."]}